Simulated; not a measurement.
{"series": "A molecule breaks one of a surface atom's bonds (the etchant: HF; the surface: amorphous Si₃N₄ with 4.3 F and 4.3 NH per nm²; the site: 2; the bond: to *N (a back bond); the atom's end groups: F; the atom's bonds to the solid: 3)", "what_changes": "the proton's relay", "about": "These values are gathered from the members' own records, and the series may have further members that aren't given here. A pair of members is compared in the methods that have both. The methods disagree on it if two put it in opposite orders, each by more than any stated margin, and it's otherwise too close to tell if one is within that margin. Signs are counted likewise. A percentage is null where the mean size is within the margin. Agreement between methods doesn't show that they're right.", "quantities": [{"quantity": "the barrier from the lowest earlier minimum on the surface to the saddle, in eV", "methods_and_checks": ["Plane-wave PAW DFT on slabs in VASP 6.6.1, with no zero-point terms. A learned potential proposed the structures, r²SCAN+rVV10 converged them, and any other method is a single point on those. Where 17 saddles from the same search were set against experiments, mostly for small molecules on silicon and metals, r²SCAN+rVV10's energy from the gas was off by 0.38 eV on average (70% of their mean size), and too low in 16. Against seven measured activation energies of eliminations from silanes, halodisilanes and germanes in the gas, r²SCAN+rVV10 with zero-point terms was off by 0.18 eV on average (8%), and missed our mark on the changes between like reactions (0.28 eV off, or about 100% of their mean size). On those molecules ωB97M-V (7%) and CCSD(T) (5%) met our marks. The highest step of one atom's removal didn't predict the measured activation energies of eight whole etches of Si and SiO₂, and missed our mark. Three of those, all by halogens or their atoms, had a stage for which no path to a stable product was found, and the other five were off by 0.8 eV on average (about 80%). These checks, and any counts of repeated searches, are from calculations in our DFT code, another code. The quickest 26 of 28 steps that were searched afresh in both codes had the same sort of outcome, though in one a search found only a part of the path. Their r²SCAN+rVV10 barriers and other energies differed by a mean 0.018 eV (under 2%), and by at most 0.05 eV but for two reaction energies (0.13 and 0.28 eV), whose searches probably found different products. The other 2 weren't compared. RPBE has no dispersion term, so can put a state that dispersion binds, as it does a large adsorbed molecule, far too high. The methods' agreement is therefore also counted without it."], "members": [{"member": "HF", "note": "Its own record lists a doubt. In its product one of the surface's halogens bridges two atoms.", "r²SCAN+rVV10": 1.26, "HSE06-D3(BJ)": 1.43, "rev-vdW-DF2": 1.26, "RPBE": 1.51}, {"member": "H₂O", "note": "Its own record lists a doubt. In its product one of the surface's halogens bridges two atoms.", "r²SCAN+rVV10": 1.23, "HSE06-D3(BJ)": 1.42, "rev-vdW-DF2": 1.28, "RPBE": 1.63}, {"member": "NH₃", "note": "Its own record lists a doubt.", "r²SCAN+rVV10": 0.36, "HSE06-D3(BJ)": 0.47, "rev-vdW-DF2": 0.46, "RPBE": 0.74}, {"member": "none", "note": "Its own record lists a doubt. In its product one of the surface's halogens bridges two atoms.", "r²SCAN+rVV10": 1.16, "HSE06-D3(BJ)": 1.29, "rev-vdW-DF2": 1.16, "RPBE": 1.36}], "agreement": {"margin": 0.03, "all methods but RPBE": {"on_each_member's_sign": {"agree": 4, "disagree": 0}, "on_each_pair's_order": {"agree": 5, "disagree": 0, "too_close_to_tell": 1}}, "all methods": {"on_each_member's_sign": {"agree": 4, "disagree": 0}, "on_each_pair's_order": {"agree": 5, "disagree": 0, "too_close_to_tell": 1}}, "HSE06-D3(BJ) against r²SCAN+rVV10": {"on_each_member's_sign": {"agree": 4, "disagree": 0}, "on_each_pair's_order": {"agree": 5, "disagree": 0, "too_close_to_tell": 1}, "mean_difference": 0.15, "mean_absolute_difference_as_percent_of_the_mean_size": 15.0, "mean_absolute_difference_in_changes_between_members_as_percent_of_their_mean_size": 10.1}, "rev-vdW-DF2 against r²SCAN+rVV10": {"on_each_member's_sign": {"agree": 4, "disagree": 0}, "on_each_pair's_order": {"agree": 5, "disagree": 0, "too_close_to_tell": 1}, "mean_difference": 0.0375, "mean_absolute_difference_as_percent_of_the_mean_size": 3.7, "mean_absolute_difference_in_changes_between_members_as_percent_of_their_mean_size": 12.6}, "RPBE against r²SCAN+rVV10": {"on_each_member's_sign": {"agree": 4, "disagree": 0}, "on_each_pair's_order": {"agree": 5, "disagree": 0, "too_close_to_tell": 1}, "mean_difference": 0.307, "mean_absolute_difference_as_percent_of_the_mean_size": 30.7, "mean_absolute_difference_in_changes_between_members_as_percent_of_their_mean_size": 26.4}}}, {"quantity": "the largest rise on the whole way from the reactants to the products, any desorption included, in eV", "methods_and_checks": ["Plane-wave PAW DFT on slabs in VASP 6.6.1, with no zero-point terms. A learned potential proposed the structures, r²SCAN+rVV10 converged them, and any other method is a single point on those. Where 17 saddles from the same search were set against experiments, mostly for small molecules on silicon and metals, r²SCAN+rVV10's energy from the gas was off by 0.38 eV on average (70% of their mean size), and too low in 16. Against seven measured activation energies of eliminations from silanes, halodisilanes and germanes in the gas, r²SCAN+rVV10 with zero-point terms was off by 0.18 eV on average (8%), and missed our mark on the changes between like reactions (0.28 eV off, or about 100% of their mean size). On those molecules ωB97M-V (7%) and CCSD(T) (5%) met our marks. The highest step of one atom's removal didn't predict the measured activation energies of eight whole etches of Si and SiO₂, and missed our mark. Three of those, all by halogens or their atoms, had a stage for which no path to a stable product was found, and the other five were off by 0.8 eV on average (about 80%). These checks, and any counts of repeated searches, are from calculations in our DFT code, another code. The quickest 26 of 28 steps that were searched afresh in both codes had the same sort of outcome, though in one a search found only a part of the path. Their r²SCAN+rVV10 barriers and other energies differed by a mean 0.018 eV (under 2%), and by at most 0.05 eV but for two reaction energies (0.13 and 0.28 eV), whose searches probably found different products. The other 2 weren't compared. RPBE has no dispersion term, so can put a state that dispersion binds, as it does a large adsorbed molecule, far too high. The methods' agreement is therefore also counted without it."], "members": [{"member": "HF", "note": "Its own record lists a doubt. In its product one of the surface's halogens bridges two atoms.", "r²SCAN+rVV10": 1.26, "HSE06-D3(BJ)": 1.43, "rev-vdW-DF2": 1.26, "RPBE": 1.51}, {"member": "H₂O", "note": "Its own record lists a doubt. In its product one of the surface's halogens bridges two atoms.", "r²SCAN+rVV10": 1.23, "HSE06-D3(BJ)": 1.42, "rev-vdW-DF2": 1.28, "RPBE": 1.63}, {"member": "NH₃", "note": "Its own record lists a doubt. It includes the relay's own desorption.", "r²SCAN+rVV10": 0.5, "HSE06-D3(BJ)": 0.49, "rev-vdW-DF2": 0.47, "RPBE": 0.74}, {"member": "none", "note": "Its own record lists a doubt. In its product one of the surface's halogens bridges two atoms.", "r²SCAN+rVV10": 1.16, "HSE06-D3(BJ)": 1.29, "rev-vdW-DF2": 1.16, "RPBE": 1.36}], "agreement": {"margin": 0.03, "all methods but RPBE": {"on_each_member's_sign": {"agree": 4, "disagree": 0}, "on_each_pair's_order": {"agree": 5, "disagree": 0, "too_close_to_tell": 1}}, "all methods": {"on_each_member's_sign": {"agree": 4, "disagree": 0}, "on_each_pair's_order": {"agree": 5, "disagree": 0, "too_close_to_tell": 1}}, "HSE06-D3(BJ) against r²SCAN+rVV10": {"on_each_member's_sign": {"agree": 4, "disagree": 0}, "on_each_pair's_order": {"agree": 5, "disagree": 0, "too_close_to_tell": 1}, "mean_difference": 0.12, "mean_absolute_difference_as_percent_of_the_mean_size": 12.0, "mean_absolute_difference_in_changes_between_members_as_percent_of_their_mean_size": 27.2}, "rev-vdW-DF2 against r²SCAN+rVV10": {"on_each_member's_sign": {"agree": 4, "disagree": 0}, "on_each_pair's_order": {"agree": 5, "disagree": 0, "too_close_to_tell": 1}, "mean_difference": 0.005, "mean_absolute_difference_as_percent_of_the_mean_size": 1.9, "mean_absolute_difference_in_changes_between_members_as_percent_of_their_mean_size": 10.2}, "RPBE against r²SCAN+rVV10": {"on_each_member's_sign": {"agree": 4, "disagree": 0}, "on_each_pair's_order": {"agree": 5, "disagree": 0, "too_close_to_tell": 1}, "mean_difference": 0.273, "mean_absolute_difference_as_percent_of_the_mean_size": 26.3, "mean_absolute_difference_in_changes_between_members_as_percent_of_their_mean_size": 26.0}}}, {"quantity": "the saddle's energy from the gas, in eV", "methods_and_checks": ["Plane-wave PAW DFT on slabs in VASP 6.6.1, with no zero-point terms. A learned potential proposed the structures, r²SCAN+rVV10 converged them, and any other method is a single point on those. Where 17 saddles from the same search were set against experiments, mostly for small molecules on silicon and metals, r²SCAN+rVV10's energy from the gas was off by 0.38 eV on average (70% of their mean size), and too low in 16. Against seven measured activation energies of eliminations from silanes, halodisilanes and germanes in the gas, r²SCAN+rVV10 with zero-point terms was off by 0.18 eV on average (8%), and missed our mark on the changes between like reactions (0.28 eV off, or about 100% of their mean size). On those molecules ωB97M-V (7%) and CCSD(T) (5%) met our marks. The highest step of one atom's removal didn't predict the measured activation energies of eight whole etches of Si and SiO₂, and missed our mark. Three of those, all by halogens or their atoms, had a stage for which no path to a stable product was found, and the other five were off by 0.8 eV on average (about 80%). These checks, and any counts of repeated searches, are from calculations in our DFT code, another code. The quickest 26 of 28 steps that were searched afresh in both codes had the same sort of outcome, though in one a search found only a part of the path. Their r²SCAN+rVV10 barriers and other energies differed by a mean 0.018 eV (under 2%), and by at most 0.05 eV but for two reaction energies (0.13 and 0.28 eV), whose searches probably found different products. The other 2 weren't compared. RPBE has no dispersion term, so can put a state that dispersion binds, as it does a large adsorbed molecule, far too high. The methods' agreement is therefore also counted without it."], "members": [{"member": "HF", "note": "Its own record lists a doubt. In its product one of the surface's halogens bridges two atoms.", "r²SCAN+rVV10": 0.07, "HSE06-D3(BJ)": 0.36, "rev-vdW-DF2": 0.17, "RPBE": 0.94}, {"member": "H₂O", "note": "Its own record lists a doubt. In its product one of the surface's halogens bridges two atoms.", "r²SCAN+rVV10": -0.12, "HSE06-D3(BJ)": 0.15, "rev-vdW-DF2": 0.01, "RPBE": 0.93}, {"member": "NH₃", "note": "Its own record lists a doubt.", "r²SCAN+rVV10": -1.1, "HSE06-D3(BJ)": -0.92, "rev-vdW-DF2": -1.01, "RPBE": -0.02}, {"member": "none", "note": "Its own record lists a doubt. In its product one of the surface's halogens bridges two atoms.", "r²SCAN+rVV10": 0.66, "HSE06-D3(BJ)": 0.82, "rev-vdW-DF2": 0.69, "RPBE": 1.11}], "agreement": {"margin": 0.03, "all methods but RPBE": {"on_each_member's_sign": {"agree": 3, "disagree": 1}, "on_each_pair's_order": {"agree": 6, "disagree": 0}}, "all methods": {"on_each_member's_sign": {"agree": 2, "disagree": 1, "too_close_to_tell": 1}, "on_each_pair's_order": {"agree": 5, "disagree": 0, "too_close_to_tell": 1}}, "HSE06-D3(BJ) against r²SCAN+rVV10": {"on_each_member's_sign": {"agree": 3, "disagree": 1}, "on_each_pair's_order": {"agree": 6, "disagree": 0}, "mean_difference": 0.225, "mean_absolute_difference_as_percent_of_the_mean_size": 46.2, "mean_absolute_difference_in_changes_between_members_as_percent_of_their_mean_size": 8.8}, "rev-vdW-DF2 against r²SCAN+rVV10": {"on_each_member's_sign": {"agree": 3, "disagree": 0, "too_close_to_tell": 1}, "on_each_pair's_order": {"agree": 6, "disagree": 0}, "mean_difference": 0.0875, "mean_absolute_difference_as_percent_of_the_mean_size": 17.9, "mean_absolute_difference_in_changes_between_members_as_percent_of_their_mean_size": 5.7}, "RPBE against r²SCAN+rVV10": {"on_each_member's_sign": {"agree": 2, "disagree": 1, "too_close_to_tell": 1}, "on_each_pair's_order": {"agree": 5, "disagree": 0, "too_close_to_tell": 1}, "mean_difference": 0.863, "mean_absolute_difference_as_percent_of_the_mean_size": 176.9, "mean_absolute_difference_in_changes_between_members_as_percent_of_their_mean_size": 37.8}}}, {"quantity": "the adsorption energy, in eV"}, {"quantity": "the reaction energy, in eV", "methods_and_checks": ["Plane-wave PAW DFT on slabs in VASP 6.6.1, with no zero-point terms. A learned potential proposed the structures, r²SCAN+rVV10 converged them, and any other method is a single point on those. Where 17 saddles from the same search were set against experiments, mostly for small molecules on silicon and metals, r²SCAN+rVV10's energy from the gas was off by 0.38 eV on average (70% of their mean size), and too low in 16. Against seven measured activation energies of eliminations from silanes, halodisilanes and germanes in the gas, r²SCAN+rVV10 with zero-point terms was off by 0.18 eV on average (8%), and missed our mark on the changes between like reactions (0.28 eV off, or about 100% of their mean size). On those molecules ωB97M-V (7%) and CCSD(T) (5%) met our marks. The highest step of one atom's removal didn't predict the measured activation energies of eight whole etches of Si and SiO₂, and missed our mark. Three of those, all by halogens or their atoms, had a stage for which no path to a stable product was found, and the other five were off by 0.8 eV on average (about 80%). These checks, and any counts of repeated searches, are from calculations in our DFT code, another code. The quickest 26 of 28 steps that were searched afresh in both codes had the same sort of outcome, though in one a search found only a part of the path. Their r²SCAN+rVV10 barriers and other energies differed by a mean 0.018 eV (under 2%), and by at most 0.05 eV but for two reaction energies (0.13 and 0.28 eV), whose searches probably found different products. The other 2 weren't compared. RPBE has no dispersion term, so can put a state that dispersion binds, as it does a large adsorbed molecule, far too high. The methods' agreement is therefore also counted without it. A relay comes back unchanged, so it can't change this energy. Any differences here only show which forms of the surface and the product each case's search found."], "members": [{"member": "HF", "note": "Its own record lists a doubt. It's to the lowest product found, which is at another bond or site than the path. The path's own is -0.38 eV in r²SCAN+rVV10.", "r²SCAN+rVV10": -2.29, "HSE06-D3(BJ)": -2.18, "rev-vdW-DF2": -1.93, "RPBE": -1.71}, {"member": "H₂O", "note": "Its own record lists a doubt. It's to the lowest product found, which is at another bond or site than the path. The path's own is -0.38 eV in r²SCAN+rVV10.", "r²SCAN+rVV10": -2.29, "HSE06-D3(BJ)": -2.17, "rev-vdW-DF2": -1.93, "RPBE": -1.72}, {"member": "NH₃", "note": "Its own record lists a doubt.", "r²SCAN+rVV10": -2.29, "HSE06-D3(BJ)": -2.17, "rev-vdW-DF2": -1.93, "RPBE": -1.71}, {"member": "none", "note": "Its own record lists a doubt. It's to the lowest product found, which is at another bond or site than the path. The path's own is -0.38 eV in r²SCAN+rVV10.", "r²SCAN+rVV10": -2.29, "HSE06-D3(BJ)": -2.17, "rev-vdW-DF2": -1.93, "RPBE": -1.71}], "agreement": {"margin": 0.03, "all methods but RPBE": {"on_each_member's_sign": {"agree": 4, "disagree": 0}, "on_each_pair's_order": {"agree": 0, "disagree": 0, "too_close_to_tell": 6}}, "all methods": {"on_each_member's_sign": {"agree": 4, "disagree": 0}, "on_each_pair's_order": {"agree": 0, "disagree": 0, "too_close_to_tell": 6}}, "HSE06-D3(BJ) against r²SCAN+rVV10": {"on_each_member's_sign": {"agree": 4, "disagree": 0}, "on_each_pair's_order": {"agree": 0, "disagree": 0, "too_close_to_tell": 6}, "mean_difference": 0.118, "mean_absolute_difference_as_percent_of_the_mean_size": 5.1, "mean_absolute_difference_in_changes_between_members_as_percent_of_their_mean_size": null}, "rev-vdW-DF2 against r²SCAN+rVV10": {"on_each_member's_sign": {"agree": 4, "disagree": 0}, "on_each_pair's_order": {"agree": 0, "disagree": 0, "too_close_to_tell": 6}, "mean_difference": 0.36, "mean_absolute_difference_as_percent_of_the_mean_size": 15.7, "mean_absolute_difference_in_changes_between_members_as_percent_of_their_mean_size": null}, "RPBE against r²SCAN+rVV10": {"on_each_member's_sign": {"agree": 4, "disagree": 0}, "on_each_pair's_order": {"agree": 0, "disagree": 0, "too_close_to_tell": 6}, "mean_difference": 0.578, "mean_absolute_difference_as_percent_of_the_mean_size": 25.2, "mean_absolute_difference_in_changes_between_members_as_percent_of_their_mean_size": null}}}]}